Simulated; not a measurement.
{"formula": "BaWO4", "space_group": "P2_1/c", "property": "lattice thermal conductivity", "of": {"temperature_K": 600}, "method": {"name": "the phonons' Boltzmann equation with three-phonon, four-phonon and isotope scattering, and wave-like tunnelling between branches, on forces from r²SCAN", "program": "The DFT code, phono3py 4.13 and FourPhonon 1.3, with our own scripts for the force constants", "known_error": "In our test of r²SCAN near 300 K on 7 crystals with such strongly damped phonons, it was typically a factor of 1.4 from the measured value, and mostly too low."}, "notes": ["The crystal is taken as perfectly ordered, and any mixing of its elements on one kind of site, as in a solid solution, would usually lower the conductivity, and greatly if their masses differ widely.", "The conductivity is a mean over directions, for the perfect lattice as it is at 0 K, whether or not that survives to this temperature.", "The force constants were fitted to the forces in 70 randomly displaced supercells, with Born charges found by perturbation theory with r²SCAN.", "The strongest bonds set the cubic forces' share, which says little of a loosely held atom.", "The carriers' medians are weighted by the heat that each mode carries, and that of the free path needn't be the product of the other two. These medians follow whichever modes still carry the heat, so more scattering can raise them.", "Branches are counted from the lowest at each wavevector.", "The phonons' mesh has 105 wavevectors, and a listed mode's share of the heat is that of all its equivalent wavevectors together. The modes nearest Γ also stand for the longer waves that the mesh misses, so their shares, and those of the lowest frequencies, depend on the mesh. The four-phonon rates are sampled at random, so the lifetime and share of a mode that is scattered mostly that way can be far off.", "Tunnelling between branches is in the conductivity, and is left out of the shares of the heat and of the medians.", "An element's sites are numbered in the order in which the structure lists them.", "Wavevectors q are in the reciprocal axes of the conventional cell.", "The values leave out spin–orbit coupling.", "The remaining notes are on the crystal's structure and ground state.", "A real form can lie above another if it is made at high pressure or temperature. DFT can also misrank two forms, as r²SCAN puts rutile above anatase, and hcp Co above bcc.", "In a wide-gap oxide of Ti, V, Nb, Ta, Mo or W, the gap in r²SCAN is typically 0 to 15% below the measured edge of absorption, by our tests."], "caution": "Some of these results are doubtful; see the notes after them.", "values": {"conductivity_W_per_m_K": 0.88, "conductivity_by_axis_W_per_m_K": {"a": 0.93, "b": 1.0, "c": 0.75}, "principal_conductivities_W_per_m_K": [0.65, 0.94, 1.0], "isotopically_pure_conductivity_W_per_m_K": 0.88, "conductivity_in_100_nm_grains_W_per_m_K": 0.85, "conductivity_by_axis_within_one_100_nm_grain_W_per_m_K": {"a": 0.91, "b": 1.0, "c": 0.73}, "frequency_below_which_heat_is_carried_in_100_nm_grains_cm-1": {"50%": 45, "90%": 392}, "percent_of_heat_by_the_lowest_three_branches_in_100_nm_grains": 43, "lattice_thermal_diffusivity_mm2_per_s": 0.34, "isochoric_heat_capacity_MJ_per_m3_K": 2.57, "heat_carriers": {"median_free_path_nm": 3.2, "median_speed_km_per_s": 1.7, "median_lifetime_ps": 1.8, "percent_of_heat_capacity_that_carries_half_the_heat": 1.0}, "frequency_below_which_heat_is_carried_cm-1": {"50%": 44, "90%": 379}, "percent_of_heat_by_frequency_cm-1": {"0 to 100": 74, "100 to 200": 7, "200 to 300": 3, "300 to 400": 6, "400 to 500": 2, "500 to 600": 1, "600 to 700": 2, "over 700": 5}, "percent_of_heat_by_branch": {"1": 16, "2": 21, "3": 8, "4": 6, "5": 9, "6": 1, "7 to 144": 38}, "modes_that_carry_the_most_heat": [{"branch": 2, "at": "q = (0, 1/7, 0)", "equivalent_wavevectors": 2, "frequency_cm-1": 16, "speed_km_per_s": 2.4, "lifetime_ps": 20, "percent_of_heat": 5.0}, {"branch": 2, "at": "q = (1/5, 0, −1/3)", "equivalent_wavevectors": 2, "frequency_cm-1": 23, "speed_km_per_s": 2.2, "lifetime_ps": 8.8, "percent_of_heat": 2.7}, {"branch": 1, "at": "q = (0, 1/7, 1/3)", "equivalent_wavevectors": 4, "frequency_cm-1": 20, "speed_km_per_s": 2.0, "lifetime_ps": 6.0, "percent_of_heat": 2.4}, {"branch": 2, "at": "q = (0, 1/7, 1/3)", "equivalent_wavevectors": 4, "frequency_cm-1": 24, "speed_km_per_s": 2.3, "lifetime_ps": 4.7, "percent_of_heat": 2.4}, {"branch": 2, "at": "q = (1/5, 1/7, 0)", "equivalent_wavevectors": 4, "frequency_cm-1": 30, "speed_km_per_s": 2.7, "lifetime_ps": 2.9, "percent_of_heat": 2.2}, {"branch": 5, "at": "q = (0, 1/7, 1/3)", "equivalent_wavevectors": 4, "frequency_cm-1": 40, "speed_km_per_s": 3.0, "lifetime_ps": 2.4, "percent_of_heat": 2.1}, {"branch": 2, "at": "q = (1/5, 1/7, −1/3)", "equivalent_wavevectors": 4, "frequency_cm-1": 29, "speed_km_per_s": 2.4, "lifetime_ps": 3.5, "percent_of_heat": 2.0}, {"branch": 2, "at": "q = (1/5, 0, 0)", "equivalent_wavevectors": 2, "frequency_cm-1": 20, "speed_km_per_s": 2.0, "lifetime_ps": 7.3, "percent_of_heat": 1.9}], "heat_capacity_weighted_anharmonic_linewidth_percent_of_frequency": 6.2, "cubic_forces_at_classical_thermal_displacements_percent_of_harmonic": 20, "four_phonon_percent_of_heat_carrying_phonons_scattering": 20, "tunnelling_percent_of_conductivity": 59}, "structure": {"cell": {"a": 7.513, "b": 7.168, "c": 14.758, "beta": 116.23}, "sites": [["Ba", "4e", -0.0002, 0.1539, 0.1574], ["Ba", "4e", 0.4969, 0.5633, 0.8536], ["W", "4e", 0.0112, 0.1563, 0.4186], ["W", "4e", 0.4269, 0.5546, 0.5838], ["O", "4e", 0.1237, 0.0736, 0.5746], ["O", "4e", 0.1437, 0.7515, 0.7056], ["O", "4e", 0.1606, 0.1358, 0.974], ["O", "4e", 0.1779, 0.0232, 0.3875], ["O", "4e", 0.2235, 0.7264, 0.5465], ["O", "4e", 0.3797, 0.0856, 0.1718], ["O", "4e", 0.374, 0.1885, 0.83], ["O", "4e", 0.4223, 0.635, 0.4464]], "relaxed_in": "r²SCAN", "starting_structure": "a calculated one from the Materials Project"}, "ground_state": {"method": "r²SCAN", "program": "dft", "energy_above_hull_meV_per_atom": 35, "magnetic_order": "none"}, "notes_on_the_results": {"notes": ["The direction of the lowest principal value lies 10° from the normal to a and b.", "The conductivity would be 12% higher without four-phonon scattering, and unchanged in the relaxation-time approximation.", "Our own correction for the longest sound waves, which phono3py's mesh samples poorly, gives 6% of the conductivity.", "The grains' walls are taken to scatter every phonon. The conductivity in grains includes 0.52 W/(m K) of tunnelling, which was calculated again with the walls' scattering added to the modes' widths. The values by axis within one grain include tunnelling.", "Tunnelling isn't calculated again for the mean values without four-phonon scattering and with one isotope of each element, but is held at 0.52 W/(m K).", "By the fitted force constants, the lowest optical mode at Γ is 33 cm⁻¹, moving the atoms mostly along a, with 50% of its kinetic energy on W (31% on W2 and 19% on W1), 34% on Ba (20% on Ba2 and 14% on Ba1) and 15% on O; and the lowest mode of the waves that double the cell, at q = (0, 0, 1/2), is 19 cm⁻¹, with 45% of its kinetic energy on W (23% on W2 and 22% on W1), 38% on Ba (19% on Ba1 and 19% on Ba2) and 16% on O. Under 40 cm⁻¹ the fit can be off by tens of cm⁻¹, and can hide a weak instability. A mode can be low because its atoms are heavy, so these shares needn't show which atom is held most loosely.", "At 600 K its phonons are strongly damped. Heat then also shifts their frequencies, which is left out, and can change the value by a third or more.", "A separate calculation of its harmonic spectrum, by frozen waves, found no imaginary mode at its own wavevectors.", "The remaining notes are on the crystal's structure and ground state.", "The crystal lies 35 meV per atom above another structure of this formula, one from the Materials Project in space group I4_1/a."]}, "run_times": {"this_property": ["Drawing of randomly displaced supercells: 7 s on 4 vCPUs (AMD EPYC).", "r²SCAN single point, 74 runs: from 10 s (144 atoms, 2 k-points) to 2.3 min (240 atoms, 6 k-points) on 16 vCPUs (AMD EPYC), summing to 41 min.", "r²SCAN DFPT permittivity and Born charges with their ground state (48 atoms, 18 k-points, further k-points of its own for the field's response): 41 s on 16 vCPUs (AMD EPYC).", "phono3py and FourPhonon, phonon Boltzmann transport with three-phonon scattering and randomly sampled four-phonon processes, after a fit of force constants to given forces (48 atoms, 105 three-phonon q-points): 19 min on 16 vCPUs (AMD EPYC).", "Together these used 16 vCPU-hours."]}}